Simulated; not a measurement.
{"material": "amorphous C₄₉H₂₄Si₁₇N₁₀ at 1.893 g/cm³", "nominal_atomic_percent": {"C": 49.0, "H": 24.0, "N": 10.0, "Si": 17.0}, "how_its_cells_were_made": "Learned potentials (NEPs) cooled 6 melts of about 120 atoms (starting temperature 3500 to 4000 K) at 7.7 to 35 K/ps, at the stated density. Of several coolings of each, the amorphous one of lowest energy was annealed by the learned potential PET-MAD. The amorphous ones were 6 from NEP89. VASP, in r²SCAN+rVV10 without spin, then relaxed each glass's atoms at 0 K. Springs hindered gas molecules from forming while it was hot. The density is an input. So fast a quench leaves far more dangling bonds than a real film has, and the composition may really crystallise or unmix.", "cell": "Number 5 of 6. One cell's values scatter about the glass's.", "atoms_in_the_cell": {"C": 60, "H": 30, "N": 12, "Si": 21}, "structure": {"method": "A learned potential's quench, last relaxed in r²SCAN+rVV10 by our DFT code.", "cubic_cell_side_angstrom": 10.979, "positions_angstrom": {"C": [[8.5, 0.18, 9.74], [3.24, 8.62, 9.66], [0.28, 5.76, 1.51], [3.43, 6.65, 0.61], [5.73, 0.01, 4.87], [9.19, 1.44, 9.93], [1.08, 3.63, 8.49], [7.19, 1.62, 1.95], [4.61, 4.03, 3.38], [3.32, 4.46, 8.74], [1.8, 5.18, 10.47], [8.52, 7.24, 0.64], [9.08, 3.26, 4.2], [9.03, 8.35, 1.52], [10.78, 3.22, 9.18], [5.04, 0.17, 2.13], [10.4, 3.88, 3.99], [5.38, 4.58, 2.44], [3.72, 4.0, 7.51], [1.05, 4.77, 0.64], [4.59, 0.1, 0.66], [7.86, 1.62, 5.72], [6.69, 0.35, 3.94], [8.19, 6.3, 7.77], [2.46, 7.46, 9.55], [5.95, 4.99, 6.5], [7.29, 7.48, 0.17], [2.69, 10.47, 2.76], [6.27, 0.7, 2.61], [0.47, 3.39, 4.77], [4.05, 10.69, 3.11], [5.99, 0.1, 6.34], [4.31, 4.38, 4.74], [5.27, 4.0, 7.43], [10.35, 10.32, 6.29], [7.23, 0.03, 10.19], [0.76, 2.03, 0.83], [5.21, 5.35, 5.27], [4.55, 0.03, 6.88], [3.66, 10.47, 5.75], [6.83, 2.51, 0.94], [6.26, 9.99, 10.01], [8.06, 0.64, 4.47], [3.2, 3.6, 5.23], [0.21, 3.22, 6.17], [2.72, 3.64, 6.56], [2.02, 4.39, 9.27], [2.57, 6.44, 10.53], [8.86, 2.7, 5.58], [10.84, 8.13, 4.51], [1.35, 3.42, 7.1], [9.8, 3.06, 6.56], [4.23, 8.77, 10.63], [10.3, 1.76, 9.19], [5.1, 9.97, 10.73], [1.5, 7.34, 8.41], [4.38, 7.7, 0.6], [4.4, 10.71, 4.52], [6.87, 1.33, 6.65], [2.45, 9.92, 6.08]], "H": [[8.61, 9.32, 1.24], [3.09, 9.42, 8.95], [6.95, 8.49, 0.37], [1.07, 1.34, 0.04], [0.65, 6.79, 1.41], [10.12, 8.43, 1.57], [2.45, 10.21, 1.73], [6.47, 9.18, 9.31], [5.95, 5.49, 2.59], [6.93, 4.58, 6.16], [6.86, 0.82, 10.82], [10.29, 9.73, 7.21], [4.46, 10.44, 7.8], [0.64, 6.73, 8.68], [10.42, 10.68, 1.24], [10.81, 1.03, 8.57], [2.31, 9.86, 7.16], [2.94, 1.11, 9.8], [4.18, 1.04, 7.11], [8.97, 10.4, 9.11], [4.95, 7.89, 1.51], [4.19, 3.05, 3.13], [4.35, 7.7, 4.14], [3.48, 5.92, 1.42], [6.4, 8.57, 3.09], [3.53, 10.84, 0.76], [8.25, 3.93, 3.92], [1.17, 8.32, 8.08], [10.42, 0.4, 6.55], [1.98, 6.85, 7.56]], "N": [[5.55, 6.49, 8.88], [9.45, 8.49, 4.37], [0.34, 6.97, 4.23], [6.79, 7.71, 3.48], [9.05, 5.52, 7.93], [8.99, 5.98, 2.89], [3.73, 2.88, 0.69], [5.68, 4.85, 10.72], [7.73, 3.35, 8.91], [6.13, 7.85, 6.22], [9.24, 4.07, 0.43], [5.32, 2.19, 9.44]], "Si": [[10.85, 3.46, 0.05], [2.16, 3.14, 1.48], [0.81, 9.77, 5.21], [5.91, 6.53, 10.54], [8.49, 7.61, 3.18], [10.8, 0.91, 2.02], [6.29, 2.54, 8.11], [2.04, 2.83, 3.97], [5.33, 3.62, 0.91], [5.04, 4.75, 9.13], [9.37, 5.65, 1.18], [4.17, 1.6, 10.49], [8.8, 1.64, 3.02], [7.0, 9.37, 6.63], [8.82, 9.94, 5.28], [5.62, 7.13, 4.67], [6.34, 6.64, 7.39], [1.38, 0.38, 3.63], [9.26, 3.69, 8.19], [8.11, 2.93, 10.62], [10.66, 5.63, 3.32]]}}, "density": {"method": "It's an input.", "g_per_cm3": 1.89}, "pressure": {"method": "The static pressure at that density, in r²SCAN+rVV10 by our DFT code.", "known_error": "It was within 1.5 GPa of VASP's in 19 films. It depends on the quench, and isn't a prediction of a deposited film's stress.", "gpa": -2.1}, "thermal_conductivity": {"method": "Calculated by the harmonic theory of Allen and Feldman, in r²SCAN+rVV10 without spin, by our plane-wave PAW DFT code. That relaxed the cell's atoms again at its volume, to 0.003 eV/Å, and found its force constants by perturbation theory, at 500 eV and the k-point (¼, ¼, ¼). They were interpolated to 4×4×4 wavevectors. The long-ranged forces of the Born charges are left out in this cell, where the filled and empty levels at that k-point, which may be a defect's, lie within 0.5 eV, and the levels there are smeared by 0.05 eV. A mode's diffusivity sums its couplings to the others by the heat flux, and we gave that sum's delta function a Gaussian's standard deviation of 2 meV, which is four spacings of the lower half of the modes. The modes have Bose–Einstein statistics, and the structure is frozen at every temperature. Anharmonicity, the long free paths of sound waves, any electrons' heat and a film's interfaces are left out.", "known_error": "It failed its check, and can read far too low. For 17 films of silicon nitride, silicon and carbon at room temperature, it gave a median 0.7 of the measured value, and 0.4 to 1.0 for eight in ten. It told them apart no better than one constant does. Hydrogenated silicon came out at a third of the measured value, and a bulk diamond-like carbon at under a tenth. Three carbon films read 0.8 to 1.5 at room temperature, and 0.4 to 0.9 at 100 K.", "at_300_k_w_per_m_k": 0.818, "along_x_y_and_z_at_300_k_w_per_m_k": [0.991, 0.689, 0.774], "by_temperature_w_per_m_k": {"100 K": 0.343, "150 K": 0.517, "200 K": 0.648, "250 K": 0.746, "300 K": 0.818, "400 K": 0.913, "500 K": 0.97, "600 K": 1.01}}, "run_times": ["r²SCAN+rVV10 relaxation, perturbation theory and Allen–Feldman sums in our DFT code (123 atoms): 610 s on 16 vCPUs (AMD EPYC)."]}